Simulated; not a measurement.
{"formula": "V5B2S", "space_group": "I4/mcm", "property": "relaxed structure and formation energy", "method": {"name": "r²SCAN", "program": "dft", "known_error": "On alloys and other crystals with few anions or none in our tests, it missed measured formation enthalpies by 0.05 eV per atom and volumes by 1.5% on average. Its competing phases and elements may have used any of our builds. Put on one zero, their energies agreed within 0.13 meV per atom in nine of ten, but about one magnetic run in fifty ended in another state."}, "notes": ["A learned potential took the relaxation's first steps, and DFT finished it. No distortion of lower symmetry was looked for, except any that an order of spins or orbitals brings, so the crystal may be unstable against one.", "The hull is built from a list of measured and predicted phases of these elements, in the same method. Most of those were relaxed by a learned potential and then loosely by DFT, which in a few left the potential's cell as it was.", "In our tests the cohesive energies of 22 transition metals missed by 0.4 eV per atom on average, and a compound carries its elements' errors in proportion.", "The states at the Fermi level are averaged over about 0.1 eV.", "A label such as V1 counts that element's sites, in the structure's order.", "The formation energy is relative to bcc V, α-rhombohedral B and orthorhombic S₈.", "Our list of phases has no other structure of this formula, so none was compared."], "structure": {"cell": {"a": 5.682, "c": 10.5}, "sites": [["V", "4c", 0, 0, 0], ["V", "16l", 0.169, 0.669, 0.1409], ["B", "8h", 0.3843, 0.8843, 0], ["S", "4a", 0, 0, 0.25]], "relaxed_in": "r²SCAN", "before_relaxation": {"source": "a guess, made by putting other elements into another crystal's structure, and relaxing or resizing it with learned potentials", "space_group": "I4/mcm", "cell": {"a": 5.688, "c": 10.5}, "sites": [["V", "4c", 0, 0, 0], ["V", "16l", 0.17, 0.67, 0.1405], ["B", "8h", 0.3854, 0.8854, 0], ["S", "4a", 0, 0, 0.25]]}}, "values": {"formation_energy_eV_per_atom": -0.846, "energy_above_hull_meV_per_atom": 0, "cohesive_energy_eV_per_atom": 5.68, "band_gap_eV": 0.0, "states_at_fermi_level_per_eV_per_atom": 0.5, "unenhanced_sommerfeld_coefficient_mJ_per_K2_per_mol_of_atoms": 1.17, "density_g_per_cm3": 6.04, "volume_Å3_per_atom": 10.59, "magnetic_order": "none", "dimensions_of_bonding": 3, "is_polar": false, "nearest_neighbours_Å": {"B–B": 1.86, "V–B": 2.21, "V–S": 2.4}, "neighbours": {"V1": "4 B at 2.28 Å, 8 V at 2.58 Å and 2 S at 2.63 Å [VB₄S₂ octahedron]", "V2": "3 B (2 at 2.21 and 1 at 2.28 Å), 2 S at 2.40 Å and 11 V at 2.58 to 2.99 Å", "B": "1 B at 1.86 Å and 8 V (4 at 2.21 and 4 at 2.28 Å)", "S": "10 V (8 at 2.40 and 2 at 2.63 Å)"}, "lowest_mixture_of_other_formulas": [{"formula": "V3B2", "space_group": "P4/mbm", "share_of_atoms": 0.625, "formation_energy_eV_per_atom": -0.796, "structure_is_from": "the Materials Project"}, {"formula": "VS", "space_group": "P6_3/mmc", "share_of_atoms": 0.25, "formation_energy_eV_per_atom": -1.319, "structure_is_from": "the Materials Project"}, {"formula": "V", "share_of_atoms": 0.125}], "energy_above_that_mixture_meV_per_atom": -18}, "notes_on_the_results": {"notes": ["The relaxed crystal is itself among the listed phases, one built by analogy with a form of V₅B₂As.", "No lower state came from starting with parallel or opposed spins."]}, "run_times": {"relaxation_and_ground_state": ["The learned potential PET-OMat, first guess at the structure, which DFT may not use (16 atoms): 8 s on 4 vCPUs (AMD EPYC).", "r²SCAN single point, 9 runs (16 atoms): from 8 s (200 k-points, light settings) to 26 s (200 k-points, spin-polarised, light settings) on 4 vCPUs (AMD EPYC), summing to 2.7 min.", "r²SCAN single point, 8 runs (spin-polarised, light settings): from 9 s to 18 s (both of those: 16 atoms, 200 k-points) on 16 vCPUs (AMD EPYC), summing to 95 s.", "r²SCAN relaxation (16 atoms, 245 k-points, 6 steps): 10 s on 16 vCPUs (AMD EPYC).", "r²SCAN single point with band energies (16 atoms, 245 k-points, bands at 153 k-points): 13 s on 16 vCPUs (AMD EPYC).", "Together these used 43 vCPU-minutes."]}}